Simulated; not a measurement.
{"formula": "Zn2TiO4", "space_group": "Imma", "property": "Bader charges", "method": {"name": "r²SCAN, with Bader's analysis of the density", "program": "our DFT code", "known_error": "In our tests on over 100 crystals, our DFT code's and VASP's mean charges of an element differed by 0.01 e in the median, and by about 0.3 e at most, in perchlorates, where our DFT code's match a calculation with all the electrons."}, "notes": ["A Bader charge is not an oxidation state: in a salt it's usually smaller, and in an alloy it also counts how the atoms share the space.", "Our own script averages the atoms' charges, and gives any maximum of the density on a bond between two like atoms of a non-metal or metalloid to those atoms.", "The remaining notes are on the crystal's structure and ground state.", "The gap in r²SCAN is typically 20 to 30% too narrow, by our tests."], "caution": "The crystal's structure or ground state is in some doubt; see the notes after the results.", "values": {"mean_charges_e": {"Zn": 1.36, "Ti": 2.34, "O": -1.26}, "mean_basin_volumes_Å3": {"Zn": 9.7, "Ti": 6.8, "O": 12.3}}, "structure": {"cell": {"a": 5.883, "b": 5.96, "c": 8.612}, "sites": [["Zn", "4c", 0.25, 0.25, 0.25], ["Zn", "4e", 0, 0.25, 0.6388], ["Ti", "4a", 0, 0, 0], ["O", "8h", 0, 0.0131, 0.2255], ["O", "8i", 0.2246, 0.25, 0.997]], "relaxed_in": "r²SCAN", "starting_structure": "a calculated one from the Materials Project"}, "ground_state": {"method": "r²SCAN", "program": "our DFT code", "energy_above_hull_meV_per_atom": 31, "magnetic_order": "none"}, "notes_on_the_results": {"notes": ["The remaining notes are on the crystal's structure and ground state.", "Another structure of this formula, a measured one (COD 1544334) in space group P4_322, lies 19 meV per atom below the crystal."]}, "run_times": {"this_property": ["Our DFT code, r²SCAN single point with Bader charges (14 atoms, 245 k-points): 11 s on 4 vCPUs (AMD EPYC)."]}}